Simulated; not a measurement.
{"formula": "CuIrS2", "space_group": "C2/m", "property": "band gap", "method": {"name": "HSE06, without phonons or spin–orbit coupling, but for the values that name the coupling", "program": "dft", "known_error": "In our tests on nine compounds of Pd, Pt or Ir without moments, none an oxide, fluoride or chloride, HSE06 missed the measured gap by 0.3 eV on average, either way."}, "notes": ["In our tests on eight semiconductors of Ru or Ir, HSE06's gaps were 0.3 eV wider than measured on average, and r²SCAN's were the nearer in six.", "HSE06's band edges were sought on its k-mesh, at points where the ground state's bands lie at or near their edges, and where its own levels pointed to a narrower gap. So a place that symmetry doesn't fix is usually taken from those bands, and is only rough.", "The change that spin–orbit coupling makes to the gap is from HSE06 made self-consistent with it.", "Coordinates of k are in the reciprocal axes of the conventional cell."], "values": {"band_gap_eV": 1.31, "gap_type": "indirect", "valence_top_at": "near k = (1, 0, −0.33)", "conduction_bottom_at": "near k = (0.31, 0.28, 0.15)", "least_direct_gap_eV": 1.75, "least_direct_gap_at": "near k = (0.33, 0.26, 0.11)", "band_gap_with_spin_orbit_eV": 1.35, "least_direct_gap_with_spin_orbit_eV": 1.77}, "structure": {"cell": {"a": 12.203, "b": 3.566, "c": 6.3, "beta": 103.26}, "sites": [["Cu", "4i", 0.0248, 0, 0.2808], ["Ir", "4i", 0.2466, 0, 0.2446], ["S", "4i", 0.1547, 0, 0.8676], ["S", "4i", 0.3556, 0, 0.6094]], "relaxed_in": "r²SCAN", "starting_structure": "a calculated one from the Alexandria database"}, "ground_state": {"method": "r²SCAN", "program": "dft", "energy_above_hull_meV_per_atom": 79, "band_gap_eV": 0.5, "band_gap_with_spin_orbit_eV": 0.53, "magnetic_order": "none"}, "run_times": {"this_property": ["HSE06 single point with band energies, 3 runs (8 atoms): from 9 s (36 k-points, bands at 2 k-points) to 33 s (135 k-points, bands at 14 k-points) on 16 vCPUs (Intel Xeon), summing to 65 s.", "HSE06+SOC single point with band energies (8 atoms, 36 k-points, bands at 2 k-points): 85 s on 16 vCPUs (Intel Xeon).", "Together these used 40 vCPU-minutes."]}}